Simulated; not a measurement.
{"property": "XPS core-level shifts at a defect", "host": "bixbyite In₂O₃", "formula": "In2O3", "space_group": "Ia-3", "defect": "Ga on a site of In next to an interstitial H", "symbol": "Ga_In–H_i(+1)", "charge": 1, "series": ["Core-level shifts of Ga in bixbyite In₂O₃", "Core-level shifts of the host's atoms around a guest on a site of In next to an interstitial H in bixbyite In₂O₃"], "method": "Every value is calculated by DFT, and not measured, in the plane-wave PAW program VASP 6.6.1. The cell has 160 sites, on a lattice from r²SCAN in our DFT code, with one mean-value k-point, a cutoff of 410 eV, a finer grid for the density than usual and the PAW files Ga_d_GW, H, In_d and O. The start is the lowest state of this charge in an earlier search of many sites, shapes and spins, in r²SCAN and HSE06. Its relaxation is in the meta-GGA r²SCAN, as a closed shell. That state's bonds, charges and core levels are used to choose at most three atoms, within 5.5 Å of the defect. On that structure, r²SCAN, the screened hybrid HSE06 and the GGA PBEsol give each one's binding energy as the difference of two total energies (ΔSCF), without and with a whole core hole. Its electron leaves the cell, the valence electrons relax, and the atoms and the other core electrons are held. The hole has no spin, and there is no spin–orbit coupling. Such an energy holds a constant of the PAW file, so only its shift is given, from a reference in the same supercell. Our own code aligns each cell with the perfect one by its far atoms' core levels, and takes out the potential of a charged defect's images, as Kumagai and Oba's point charges (Phys. Rev. B 89, 195205) in the crystal's calculated static permittivity. Bader charges are from critic2, with the smooth valence density summed in the whole density's basins, so they can differ from all-electron ones. The warm-ups start from neutral atoms' density, which in a charged cell draws a harmless warning from VASP's mixer (BRMIX).", "definitions": "A positive shift is to a higher binding energy. It's that between two peaks of one sample, with one Fermi level, in the limit of few defects. A defect that moves the Fermi level also moves all the peaks together, which isn't counted. A charged defect's own potential is counted, with no screening by free carriers or by a nearby defect of the other sign. The initial-state part is from the Kohn–Sham core level in the ground state, and the screening part is the rest, which is negative where the electrons screen the hole better than at the reference. The final state is the one that an SCF with a closed shell reached, and there are no satellites, widths or intensities. Few atoms lie beside a dilute defect, so a shift doesn't show that its peak could be seen. A small v is a vacancy.", "lab_check": "This method missed its lab check, whose mark was a mean miss of 25%. On 36 shifts of a host's atom with one or two known bonds changed, r²SCAN's mean miss was 0.63 eV, or 56% of the measured shifts' mean size (59% in HSE06 and 52% in PBEsol). Of the 34 that were measured at 0.3 eV or more, it gave 33 the right sign and 1 almost no shift, but it gave the smaller shift of Si–H in silicon the wrong sign. All are lines of O, C, Si, Ge or As, so no metal's line was checked, and none was measured at a lone defect in a bulk crystal. They are of the same bond at a surface, at an interface or in a film, where its strain, screening and charge differ. Our shift was too large in 13 of the 14 where our defect was charged (mostly O–H), and too small in 15 of the 22 where it was neutral. On 6 shifts between two forms of a guest, mostly in heavily doped or implanted samples, r²SCAN's mean miss was 2.55 eV (89%), with every sign right. Most of that miss is from two shifts in SiO₂ between forms of opposite charge, which it made about 2.5 times too large.", "known_error": "In our tests in r²SCAN, a cell about twice as large moved 35 shifts at 16 charged defects by a mean 0.02 eV (1.5% of their mean size) and at most 0.08, and 12 shifts at 6 neutral ones by a mean 0.04 eV (6%) and at most 0.15, at a deep defect in silicon. A cutoff of 600 eV with harder PAW files for the light elements moved 20 shifts by a mean 0.01 eV (0.7%). Like atoms' core levels in the perfect cells differ by up to 0.04 eV, and mostly by under 0.01, so a shift of under 0.1 eV means little. Searching 61 defects again, with three times the random moves, found a lower state at 7 of their 183 stable charges (4%).", "notes": ["H has no core level."], "lines": [{"line": "Ga 2p", "atom": "Ga2", "which": "the defect's own Ga", "neighbours_in_r²SCAN": "5 O at 1.89 to 2.09 Å", "Bader_charge_in_r²SCAN_e": 1.92, "against": "the line of Ga_In(0) in the same crystal", "shift_eV": {"r²SCAN": 0.55, "HSE06": 0.56, "PBEsol": 0.54}, "agreement_between_methods": "The three methods agree on the sign. They span 0.02 eV, or 4% of their mean size.", "parts_in_r²SCAN_eV": {"initial_state": 0.57, "screening": -0.02}, "alignment_and_images_included_in_r²SCAN_eV": 0.29, "reference_sites_in_r²SCAN": [{"neighbours": "6 O at 2.05 Å", "Bader_charge_e": 1.96}]}, {"line": "O 1s", "atom": "O3", "which": "an O that is bonded to H, and is on or near a site of its own, 1.0 Å from the nearest part of the defect", "neighbours_in_r²SCAN": "1 H at 0.99 Å, 3 In at 2.19 to 2.24 Å and 1 O at 2.57 Å", "Bader_charge_in_r²SCAN_e": -1.32, "against": "the line of O in the perfect crystal", "shift_eV": {"r²SCAN": 2.16, "HSE06": 2.18, "PBEsol": 1.95}, "agreement_between_methods": "The three methods agree on the sign. They span 0.23 eV, or 11% of their mean size.", "parts_in_r²SCAN_eV": {"initial_state": 1.42, "screening": 0.74}, "alignment_and_images_included_in_r²SCAN_eV": 0.23, "reference_sites_in_r²SCAN": [{"neighbours": "4 In at 2.13 to 2.23 Å", "Bader_charge_e": -1.29}]}, {"line": "In 3d", "atom": "In10", "which": "of the In at and around the defect, the one with the largest initial-state shift, which is on or near a site of its own, 2.3 Å from the nearest part of the defect", "neighbours_in_r²SCAN": "6 O at 2.16 to 2.21 Å", "Bader_charge_in_r²SCAN_e": 1.94, "against": "the line of In on the same kind of site in the perfect crystal", "shift_eV": {"r²SCAN": 0.57, "HSE06": 0.58, "PBEsol": 0.54}, "shift_from_the_mean_line_of_all_its_sites_eV": {"r²SCAN": 0.58, "HSE06": 0.6, "PBEsol": 0.55}, "agreement_between_methods": "The three methods agree on the sign. They span 0.04 eV, or 7% of their mean size.", "parts_in_r²SCAN_eV": {"initial_state": 0.57, "screening": 0.0}, "alignment_and_images_included_in_r²SCAN_eV": 0.23, "reference_sites_in_r²SCAN": [{"share": 0.25, "neighbours": "6 O at 2.18 Å", "Bader_charge_e": 1.94, "shift_from_the_mean_eV": -0.04}, {"is_this_atom's": true, "share": 0.75, "neighbours": "6 O at 2.13 to 2.23 Å", "Bader_charge_e": 1.94, "shift_from_the_mean_eV": 0.01}]}], "structure_in_r²SCAN": {"shape": "One H lies between the sites, with 1 O at 0.99 Å. One Ga lies on a 6-fold site of In, with 5 O at 1.89 to 2.09 Å. Those two atoms are 3.86 Å apart. The site of In that holds Ga is of kind 2 of 2, which has 6 O at 2.13 to 2.23 Å in the perfect crystal.", "largest_force_eV_per_Å": 0.02, "triplet_above_the_closed_shell_at_this_structure_and_k_point_eV": 2.31, "nearest_and_most_shifted_atoms": {"columns": "atom, x, y and z (Å from the defect's middle), Bader charge (e), and initial-state shift (eV; Ga 2p, In 3d and O 1s) from its own site in the perfect crystal, or for one of the defect's own atoms from its reference", "rows": ["H1 1.262 -0.965 1.097 +0.63 –", "Ga2 -1.262 0.965 -1.097 +1.92 +0.57", "O3 0.590 -0.566 0.496 -1.32 +1.42", "O4 2.511 -0.336 2.182 -1.31 +0.36", "O5 -2.082 1.942 -2.494 -1.30 +0.41", "O6 -0.215 -0.179 -2.307 -1.29 +0.49", "O7 0.113 2.183 -0.313 -1.29 +0.63", "O8 -2.286 -0.558 -0.301 -1.29 +0.57", "O9 -2.528 2.045 0.169 -1.29 +0.33", "In10 1.424 1.316 1.236 +1.94 +0.57", "O11 0.210 -2.639 2.627 -1.29 +0.26", "O12 2.599 -2.645 -0.190 -1.29 +0.29", "In13 -1.191 -1.716 1.196 +1.94 +0.51", "In14 1.066 -1.724 -1.366 +1.94 +0.39", "In15 3.980 -1.693 1.235 +1.94 +0.30", "In16 1.753 -1.695 3.788 +1.93 +0.28", "In17 -1.148 3.375 1.190 +1.94 +0.44", "O18 -0.164 1.987 2.540 -1.28 +0.43"]}, "references": {"Ga_In(0)": "One Ga lies on a 6-fold site of In, with 6 O at 2.05 Å. The site of In that holds Ga is of kind 1 of 2, which has 6 O at 2.18 Å in the perfect crystal."}, "primitive_cell_Å": ["5.0785 5.0785 5.0785", "5.0785 -5.0785 -5.0785", "-5.0785 5.0785 -5.0785"], "supercell_matrix": [[-1, 1, 0], [-1, -1, -2], [-1, -2, -1]], "nearest_image_Å": 14.4}, "run_times": ["r²SCAN relaxation in VASP, with core levels and a triplet's single point, 2 runs (160 to 161 atoms): 1,044 to 1,233 s each on 16 vCPUs (AMD EPYC).", "r²SCAN relaxation of the perfect cell in VASP, with core levels (160 atoms): 517 s on 16 vCPUs (AMD EPYC).", "r²SCAN single point in VASP, and its Bader charges in critic2, 3 runs (160 to 161 atoms): 512 to 1,088 s each on 16 vCPUs (AMD EPYC, Intel Xeon).", "r²SCAN single points without a core hole and with each, in VASP, from a semilocal warm-up, 4 runs (160 to 161 atoms): 1,145 to 3,302 s each on 16 vCPUs (AMD EPYC, Intel Xeon).", "HSE06 single point without a core hole, in VASP, from a semilocal warm-up, 3 runs (160 to 161 atoms): 2,086 to 2,300 s each on 16 vCPUs (AMD EPYC, Intel Xeon).", "HSE06 single point with a core hole, in VASP, from a semilocal warm-up, 7 runs (160 to 161 atoms): 1,611 to 2,971 s each on 16 vCPUs (AMD EPYC, Intel Xeon).", "PBEsol single points without a core hole and with each, in VASP, from a semilocal warm-up, 4 runs (160 to 161 atoms): 456 to 1,581 s each on 16 vCPUs (AMD EPYC, Intel Xeon).", "PBEsol single point without a core hole, in VASP, from a semilocal warm-up (160 atoms): 293 s on 16 vCPUs (Intel Xeon)."]}